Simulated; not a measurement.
{"formula": "HfCrGe", "space_group": "P-62m", "property": "magnetocrystalline anisotropy and orbital moments", "method": {"name": "r²SCAN with spin–orbit coupling, in the projected form, by second variation, summed by tetrahedra, without the spins' canting", "program": "dft", "known_error": "On 20 ferromagnetic metals in our tests, given their measured structures and orders, it had the measured easy direction for 16 and the anisotropy constant within a factor of two for 10, but another order can reverse its sign. r²SCAN has no unique form for spins that can tilt. On 60 random magnets with small cells, in the DFT code but with smearing, older PAW data and coarser k-meshes, the spin–orbit part in its multicollinear form, which we trust less, differed from the projected form's by a median of 21%, and had the other sign for 6."}, "notes": ["With so heavy an element, second variation can be a third off a self-consistent result.", "The anisotropy is for 0 K, and includes the dipolar energy. We haven't tested the orbital moments against measurements.", "An element's sites are numbered as they come in the structure.", "The remaining notes are on the crystal's structure and ground state.", "r²SCAN puts the magnetic metals Cr, Fe and Co too low in energy beside many of their compounds, so one that has been made can seem unstable, most of all where that element is among its competing phases.", "r²SCAN can give a metal moments that are too large, or that the real one lacks, and can choose the wrong order."], "caution": "The crystal's structure or ground state is in some doubt; see the notes after the results.", "structure": {"cell": {"a": 6.774, "c": 3.711}, "sites": [["Hf", "3f", 0.4104, 0, 0], ["Cr", "3g", 0.7555, 0, 0.5], ["Ge", "1a", 0, 0, 0], ["Ge", "2d", "1/3", "2/3", 0.5]], "relaxed_in": "r²SCAN", "starting_structure": "a calculated one from the Alexandria database"}, "values": {"anisotropy_constant_MJ_per_m3": -1.0, "anisotropy_energy_meV_per_magnetic_atom": -0.31, "easy_plane_at_right_angles_to": "c", "direction_is_clear_of_the_k_point_error": true, "field_that_turns_it_out_of_the_plane_T": 5.2, "spin_magnetisation_T": 0.49, "orbital_moments_μB": {"spins along c": {"Hf": -0.038, "Cr": -0.025, "Ge1": -0.002}, "spins along a": {"Hf": -0.037, "Cr": -0.023, "Ge1": -0.003}}}, "ground_state": {"method": "r²SCAN", "program": "dft", "energy_above_hull_meV_per_atom": 40, "magnetic_order": "ferromagnetic"}, "notes_on_the_results": {"notes": ["Spin–orbit coupling is added to the collinear state by second variation. In r²SCAN the spin moments within atomic spheres are Hf −0.27, Cr 2.41, Ge1 −0.11 μB.", "The spins lie in the plane at right angles to c. Along c they cost 0.305 meV per magnetic atom more, so K = −1.00 MJ/m³, to within about 0.05 from the k-points and how they are summed.", "In meV per magnetic atom, the energy along a less that along c is made of −0.268 from spin–orbit coupling in second variation with smearing, −0.029 from removing the smearing and −0.009 from the dipolar fields between the atoms (without a sample's shape). Half the change in each element's spin–orbit energy is Hf −0.298, Cr +0.072, Ge +0.009. That splits what two elements cause together equally between them, and would add up to the first part if second order were exact.", "Orbital moments are means over a site's atoms, projected on orthogonalised (Löwdin) atomic orbitals, in second variation, and positive where parallel to the atom's spin.", "As a magnet it has no easy axis, and so no magnetic hardness.", "The dipolar part is summed over the spin density of the run without spin–orbit coupling. It leaves out each atom's field on itself, taking an atom to be all the points that lie nearest to it.", "In its projected form, r²SCAN sees the spin density only along the direction that is being tested, so a tilt of the spins away from that direction has no exchange field. Symmetry lets the spins cant when they lie along some of these directions. The projected form leaves out the energy of that canting, which can exceed the whole anisotropy, and reverse its sign.", "The finest k-mesh has 2,880 points. The directions' energies are summed on it by tetrahedra, which have no smearing but converge more slowly with the k-mesh. The density, the spin and orbital moments and the elements' shares have a Gaussian smearing of 0.1 eV. The PAW data and the cutoff, of 528 eV, are the defaults of the DFT code.", "The remaining notes are on the crystal's structure and ground state.", "The crystal lies 40 meV per atom above another structure of this formula, one from our own calculations in space group I4/mmm."]}, "run_times": {"this_property": ["r²SCAN single point (9 atoms, 360 k-points, spin-polarised): 38 s on 4 vCPUs (Intel Xeon).", "NumPy and SciPy, dipolar sum over the spin density: 5 s on 4 vCPUs (Intel Xeon).", "r²SCAN single point with force-theorem magnetic anisotropy, continued from the converged state (9 atoms, 360 k-points, 2,880-point k-mesh for the non-self-consistent bands, spin-polarised): 6.2 min on 4 vCPUs (Intel Xeon).", "Together these used 28 vCPU-minutes."]}}